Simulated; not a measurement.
{"film": "amorphous ZrO₂", "guest": "Ag", "method": "Plane-wave PAW DFT in our DFT code, at Γ, in fixed periodic cells with one added atom of the guest. Many starts were proposed by a learned potential, and r²SCAN found every structure here, with a cutoff of 330 eV, coarse grids and a held total spin. Energies are single points at those structures, with a free spin and the program's search for lower electronic states, in r²SCAN, r²SCAN+rVV10 and PBEsol at 570 eV, and in HSE06 and DD-PBE0 at 510 eV. (The cutoffs are smooth, and the program's warnings quote their upper ends, 10% higher.) Another method may prefer another site, spin or path than r²SCAN's. DD-PBE0 is PBE0 with 1/ε∞ of exact exchange, here 0.22. A full shell with a wide gap was tested for a magnetic state only in r²SCAN. There is no spin–orbit coupling, and no thermal or zero-point term. A cell's highest filled and lowest empty Kohn–Sham levels are given where they lie at the guest, shifted for its images, which can put them outside the gap.", "cells": "The film is modelled by 6 periodic cells, with no surface, which were chosen from 12 for a low energy and a wide gap. First the learned potential PET-MAD-S 1.6 quenched them from the melt at a median rate of about 70 K/ps, with springs to keep hot anions from pairing. r²SCAN, in an earlier build of our DFT code, then aged each by keeping whichever of over 100 local disturbances lowered it, and r²SCAN+rVV10 relaxed it to zero stress. This record uses 3 of them.", "check_against_measurements": "We found no measured energy of solution or charge level to check these against. Ten ions' bonds in silica, two silicate glasses and As₂Se₃ were a mean of 3.7% from those in X-ray absorption, and mostly too long, which missed our mark of 3%. The measured ions have compensating charges nearby, which these lack, and six are in a glass of another composition.", "known_errors": "Cells scatter by a median 0.14 eV, and in 10 trials another seed's first search moved the stablest energy by a mean of 0.15 eV (each about 6% of a typical one), and at worst by 0.65 eV. In cells four times as large, 9 energies at charge +1 moved by a mean of 0.02 eV (about 1%), 16 at +2 by 0.10 eV (2%), and 10 at higher charges by 0.25 eV (5%), and at worst by 0.53 eV. About a tenth of charged sites have a potential that is centred away from the guest, and can be further off. VASP's r²SCAN, at the same structures, differed from 21 energies of solution by a mean of 0.04 eV (1.5%). A search twice as hard found a site over 0.1 eV lower for 16 of 81 charges, and ended that much higher for 3. Real films have rarer and deeper sites, and other defects, than a few small cells do, and their density may differ.", "film_alone": {"atoms_in_a_cell": {"O": 72, "Zr": 36}, "density_g_per_cm3": 5.51, "r²SCAN_permittivity_at_Γ_as_a_median_of_three_cells": {"static": 21.48, "optical": 4.61}, "gap_at_Γ_eV": {"r²SCAN": 4.1, "r²SCAN+rVV10": 4.09, "PBEsol": 3.59, "HSE06": 5.17, "DD-PBE0": 5.66}}, "definitions": "An energy of solution is that of moving one atom from its own crystal (fcc Ag, relaxed in each semilocal method on a dense mesh), or from the vacuum, to the lowest site found in a cell. Any electrons go to or from the middle of that method's gap. A real contact sets another Fermi level, and each eV higher adds the charge × 1 eV, so a negative energy needn't mean that the metal dissolves. A charge is the whole cell's, and needn't be the guest's oxidation state. Its images are corrected by Kumagai and Oba's scheme. Charges from −1 to +2 were tried. A learned potential relaxed over 100 starts in a cell, in its voids and its bonds, and at each charge r²SCAN relaxed the lowest few and some others. In cell 1 r²SCAN also started from low sites found there for Ru and W. In cell 2 r²SCAN also started from low sites found there for Sn, Au and Ru. In cell 3 r²SCAN also started from low sites found there for Sn. The guest replaces no atom, so a slow reaction with the film could end lower. A charge has values only if r²SCAN leaves no loose electron, hole or spin in the film in at least half of the cells, though the film's own bonds may take up or give a pair of electrons. A level under 0 or over the gap lies in a band. Two of the film's atoms count as bonded up to 0.33 Å over their covalent radii's sum, unless both are Si, Ge, B or P and they share two or more N, O or C neighbours. A bond is listed as broken or made only if their distance also changes by over 0.5 Å, and a metal's contacts with metals, Si or Ge aren't listed.", "stablest_charge_at_mid-gap": {"r²SCAN": "+1", "r²SCAN+rVV10": "+1", "PBEsol": "+1", "HSE06": "+1", "DD-PBE0": "+1"}, "its_mean_energy_of_solution_eV": {"from_its_crystal": {"r²SCAN": 0.66, "r²SCAN+rVV10": 0.48, "PBEsol": 0.76}, "from_the_free_atom": {"r²SCAN": -2.22, "r²SCAN+rVV10": -2.69, "PBEsol": -2.32, "HSE06": -1.8, "DD-PBE0": -1.79}}, "references'_moments_μB": {"the_free_atom": 1.0}, "mean_charge_levels_over_the_valence_edge_eV": {"r²SCAN": {"+2/+1": 0.79, "+1/−1": 3.45}, "r²SCAN+rVV10": {"+2/+1": 0.8, "+1/−1": 3.42}, "PBEsol": {"+2/+1": 0.59, "+1/−1": 3.01}, "HSE06": {"+2/+1": 1.27, "+1/−1": 4.26}, "DD-PBE0": {"+2/+1": 1.51, "+1/−1": 4.46}}, "methods_agree_on": {"the_stablest_charge": true, "the_sign_from_its_crystal": true, "the_sign_from_the_free_atom": true}, "by_charge": {"−1": {"mean_from_its_crystal_eV": {"r²SCAN": 3.45, "r²SCAN+rVV10": 3.25, "PBEsol": 3.2}, "mean_from_the_free_atom_eV": {"r²SCAN": 0.57, "r²SCAN+rVV10": 0.08, "PBEsol": 0.11, "HSE06": 1.55, "DD-PBE0": 1.48}, "r²SCAN_lowest_sites": {"cell 1": {"from_its_crystal_eV": 3.61, "charge_correction_in_that_eV": 0.09, "film's_bonds_changed": {"broken": {"Zr–O": 1}, "made": {"Zr–O": 3}}, "neighbours_Å": "O 2.49, O 2.52, O 2.59, O 2.63, Zr 2.80, Zr 2.91", "guest's_Bader_charge_e": -0.17, "cell's_moment_μB": 0, "highest_filled_level": {"over_the_film's_valence_edge_eV": 2.81, "share_on_the_guest": 0.33}, "atoms_within_3.6_Å_of_the_guest_xyz": "O -1.69 0.11 1.84; O -0.18 -0.84 -2.37; O -1.40 -2.18 0.11; O 1.49 -1.88 1.08; O 2.27 0.58 1.48; Zr -1.76 2.06 0.70; O 2.53 0.87 -1.14; Zr 1.03 2.53 -1.01; Zr 3.05 -0.87 0.18; O -3.03 0.77 -0.57; Zr -2.21 -0.20 -2.29; O -1.16 2.77 -1.44; O 0.65 1.61 -2.86; Zr 1.77 -0.12 -2.89; O -0.10 3.47 0.60; Zr -2.31 -1.86 2.01"}, "cell 2": {"from_its_crystal_eV": 3.51, "charge_correction_in_that_eV": 0.08, "film's_bonds_changed": {"made": {"Zr–O": 2}}, "neighbours_Å": "O 2.34, Zr 2.81, Zr 2.87, Zr 3.28", "guest's_Bader_charge_e": -0.24, "cell's_moment_μB": 0, "highest_filled_level": {"over_the_film's_valence_edge_eV": 2.75, "share_on_the_guest": 0.33}, "atoms_within_3.6_Å_of_the_guest_xyz": "O -0.87 -1.99 -0.87; Zr 0.64 2.73 -0.11; O 2.09 1.58 -1.03; Zr -1.53 1.06 2.17; O 0.28 2.15 1.89; O 1.51 -1.05 -2.24; O -2.50 -0.78 1.41; O 1.30 -1.18 2.46; Zr -0.59 -1.30 -2.68; O -2.17 0.18 -2.20; O -0.82 2.77 -1.54; Zr -3.24 0.17 -0.44; O 3.25 -0.96 0.13; O 0.11 0.64 -3.38; Zr -1.97 -2.86 0.65"}, "cell 3": {"from_its_crystal_eV": 3.22, "charge_correction_in_that_eV": 0.09, "film's_bonds_changed": {"made": {"Zr–O": 1}}, "neighbours_Å": "O 2.37, O 2.56, O 2.63, Zr 2.85, Zr 2.91, Zr 3.08", "guest's_Bader_charge_e": -0.14, "cell's_moment_μB": 0, "highest_filled_level": {"over_the_film's_valence_edge_eV": 2.69, "share_on_the_guest": 0.3}, "atoms_within_3.6_Å_of_the_guest_xyz": "O -0.90 -0.99 -1.96; O -0.62 -2.42 0.52; O -1.00 0.68 2.33; Zr 2.34 1.45 -0.71; O -2.06 2.01 0.20; Zr 0.71 1.80 2.17; O 2.29 -1.78 -0.34; O 0.82 2.83 0.03; O 2.59 0.60 1.36; Zr -0.83 2.69 -1.27; O 0.70 1.81 -2.57; Zr -2.19 -2.18 -0.98; Zr 0.06 -0.17 -3.47; O -3.44 -0.46 -0.67; Zr 1.09 -3.42 -0.01"}}}, "0": {"mean_from_its_crystal_eV": {"r²SCAN": 2.17, "r²SCAN+rVV10": 1.99, "PBEsol": 2.14}, "mean_from_the_free_atom_eV": {"r²SCAN": -0.7, "r²SCAN+rVV10": -1.18, "PBEsol": -0.95, "HSE06": -0.02, "DD-PBE0": -0.05}, "r²SCAN_lowest_sites": {"cell 1": {"from_its_crystal_eV": 2.56, "film's_bonds_changed": {"broken": {"Zr–O": 1}, "made": {"Zr–O": 3}}, "neighbours_Å": "O 2.38, O 2.41, O 2.50, O 2.53, O 2.69, Zr 2.94, Zr 3.10", "guest's_Bader_charge_e": 0.24, "cell's_moment_μB": 1.0, "guest's_Hirshfeld_moment_μB": 0.26, "highest_filled_level": {"over_the_film's_valence_edge_eV": 2.51, "share_on_the_guest": 0.3}, "lowest_empty_level": {"over_the_film's_valence_edge_eV": 3.41, "share_on_the_guest": 0.27}, "atoms_within_3.6_Å_of_the_guest_xyz": "O -1.62 0.25 1.73; O -0.31 -0.67 -2.29; O 1.45 -1.76 1.03; O -1.46 -2.06 0.06; O 2.16 0.71 1.42; O 2.43 1.01 -1.18; Zr -1.82 2.21 0.66; Zr 3.00 -0.74 0.14; Zr 1.00 2.73 -1.09; O -3.03 0.85 -0.60; Zr -2.34 -0.08 -2.39; O -1.20 2.85 -1.44; Zr 1.72 0.03 -2.95; O 0.57 1.74 -2.90; Zr -2.35 -1.72 1.95; O 2.74 -1.44 -1.76; Zr 0.07 -3.57 0.39"}, "cell 2": {"from_its_crystal_eV": 1.82, "film's_bonds_changed": {"broken": {"Zr–O": 1}, "made": {"Zr–O": 1}}, "neighbours_Å": "O 2.22, O 2.32, O 2.35, O 2.58", "guest's_Bader_charge_e": 0.63, "cell's_moment_μB": 1.0, "atoms_within_3.6_Å_of_the_guest_xyz": "O -1.48 -1.21 -1.14; O 0.73 -0.51 2.14; O -0.70 2.10 0.78; O 2.56 -0.29 -0.20; O 0.84 -0.42 -2.60; O 1.35 2.12 -1.38; Zr 2.67 -0.14 1.88; O -3.12 -0.05 1.00; Zr -1.29 -0.57 -3.00; Zr 0.09 -2.41 2.38; Zr -2.61 -2.16 0.31; Zr -2.28 1.68 1.89; O -0.78 -3.32 0.73; O 1.13 -2.88 -1.62; Zr 0.02 3.45 -0.60; Zr 2.58 -1.45 -1.92"}, "cell 3": {"from_its_crystal_eV": 2.13, "film's_bonds_changed": "none", "neighbours_Å": "O 2.34, O 2.40, O 2.46, Zr 2.99", "guest's_Bader_charge_e": 0.28, "cell's_moment_μB": 1.0, "guest's_Hirshfeld_moment_μB": 0.24, "highest_filled_level": {"over_the_film's_valence_edge_eV": 2.76, "share_on_the_guest": 0.27}, "atoms_within_3.6_Å_of_the_guest_xyz": "O -0.79 -0.81 -2.05; O -0.87 0.76 2.10; O -0.56 -2.37 0.34; O -1.95 2.04 -0.03; O 2.52 0.64 1.13; O 0.82 2.79 -0.14; O 2.32 -1.70 -0.54; Zr 0.83 1.96 2.09; Zr 2.42 1.52 -0.90; Zr -2.13 -2.07 -1.17; Zr -0.81 2.82 -1.51; O 0.75 1.86 -2.72; O -3.42 -0.39 -0.88; Zr 1.15 -3.37 -0.21"}}}, "+1": {"mean_from_its_crystal_eV": {"r²SCAN": 0.66, "r²SCAN+rVV10": 0.48, "PBEsol": 0.76}, "mean_from_the_free_atom_eV": {"r²SCAN": -2.22, "r²SCAN+rVV10": -2.69, "PBEsol": -2.32, "HSE06": -1.8, "DD-PBE0": -1.79}, "r²SCAN_lowest_sites": {"cell 1": {"from_its_crystal_eV": 0.95, "charge_correction_in_that_eV": 0.04, "film's_bonds_changed": "none", "neighbours_Å": "O 2.24, O 2.26, O 2.38, O 2.44, O 2.47, O 2.60", "guest's_Bader_charge_e": 0.62, "cell's_moment_μB": 0, "highest_filled_level": {"over_the_film's_valence_edge_eV": 0.7, "share_on_the_guest": 0.48}, "atoms_within_3.6_Å_of_the_guest_xyz": "O -0.97 1.75 -1.00; O 1.41 -1.50 0.93; O -1.61 -1.75 -0.10; O -1.73 0.57 1.62; O -0.33 -0.36 -2.42; O 2.03 1.03 1.26; Zr 2.89 -0.42 -0.05; O 2.23 1.36 -1.35; Zr -0.05 -3.26 0.23; Zr -2.09 2.44 0.61; Zr 0.74 2.97 -1.25; Zr -2.33 0.40 -2.35; Zr -2.49 -1.38 1.82; Zr 1.87 -0.44 2.80; O 0.63 -2.89 -1.71; O 2.62 -1.10 -1.94; Zr 1.58 0.36 -3.13"}, "cell 2": {"from_its_crystal_eV": 0.26, "charge_correction_in_that_eV": 0.05, "film's_bonds_changed": "none", "neighbours_Å": "O 2.23, O 2.34, O 2.34, O 2.57", "guest's_Bader_charge_e": 0.63, "cell's_moment_μB": 0, "highest_filled_level": {"over_the_film's_valence_edge_eV": 0.32, "share_on_the_guest": 0.49}, "atoms_within_3.6_Å_of_the_guest_xyz": "O -1.45 -1.26 -1.13; O 0.70 -0.55 2.16; O -0.68 2.12 0.73; O 2.54 -0.32 -0.21; O 0.87 -0.46 -2.62; O 1.36 2.12 -1.42; Zr 2.65 -0.19 1.86; O -3.11 -0.10 0.98; Zr -1.23 -0.66 -2.99; Zr -2.28 1.65 1.84; Zr -2.61 -2.23 0.29; Zr 0.10 -2.46 2.40; O 1.13 -2.89 -1.55; Zr 0.03 3.45 -0.65; O -0.76 -3.38 0.74; O 2.68 1.96 1.27; Zr 2.60 -1.47 -1.94"}, "cell 3": {"from_its_crystal_eV": 0.76, "charge_correction_in_that_eV": 0.04, "film's_bonds_changed": "none", "neighbours_Å": "O 2.27, O 2.27, O 2.37, O 2.50", "guest's_Bader_charge_e": 0.62, "cell's_moment_μB": 0, "highest_filled_level": {"over_the_film's_valence_edge_eV": 0.16, "share_on_the_guest": 0.43}, "atoms_within_3.6_Å_of_the_guest_xyz": "O -0.73 0.91 1.95; O -0.63 -0.62 -2.10; O -0.47 -2.31 0.20; O 2.25 0.68 0.85; O -1.85 2.14 -0.18; O 0.88 2.80 -0.26; O 2.37 -1.59 -0.73; Zr -2.04 -1.91 -1.30; Zr 0.96 2.14 2.00; Zr 2.54 1.66 -1.04; Zr -0.73 2.95 -1.67; Zr 1.25 -3.26 -0.37; O 0.87 1.95 -2.80; O -3.38 -0.26 -1.04"}}}, "+2": {"mean_from_its_crystal_eV": {"r²SCAN": 1.91, "r²SCAN+rVV10": 1.72, "PBEsol": 1.97}, "mean_from_the_free_atom_eV": {"r²SCAN": -0.96, "r²SCAN+rVV10": -1.45, "PBEsol": -1.12, "HSE06": -0.48, "DD-PBE0": -0.47}, "r²SCAN_lowest_sites": {"cell 1": {"from_its_crystal_eV": 2.3, "charge_correction_in_that_eV": 0.24, "film's_bonds_changed": "none", "neighbours_Å": "O 2.08, O 2.11, O 2.38, O 2.43, O 2.44, O 2.45", "guest's_Bader_charge_e": 0.93, "cell's_moment_μB": 1.0, "guest's_Hirshfeld_moment_μB": 0.4, "highest_filled_level": {"over_the_film's_valence_edge_eV": -0.07, "share_on_the_guest": 0.29}, "lowest_empty_level": {"over_the_film's_valence_edge_eV": 0.72, "share_on_the_guest": 0.4}, "atoms_within_3.6_Å_of_the_guest_xyz": "O -0.95 1.61 -0.91; O 1.23 -1.49 0.85; O -1.64 -1.72 -0.12; O 1.88 0.97 1.20; O -1.76 0.54 1.60; O -0.38 -0.40 -2.39; O 2.17 1.33 -1.37; Zr 2.87 -0.45 -0.09; Zr -0.12 -3.29 0.20; Zr -2.15 2.43 0.62; Zr 0.70 2.97 -1.29; Zr 1.81 -0.46 2.81; Zr -2.39 0.36 -2.37; O 2.54 -1.13 -1.95; Zr -2.55 -1.40 1.81; O 0.57 -2.93 -1.75; Zr 1.53 0.34 -3.16"}, "cell 2": {"from_its_crystal_eV": 1.7, "charge_correction_in_that_eV": 0.23, "film's_bonds_changed": {"made": {"Zr–O": 1}}, "neighbours_Å": "O 2.17, O 2.20, O 2.21, O 2.22, O 2.65", "guest's_Bader_charge_e": 0.97, "cell's_moment_μB": 1.0, "guest's_Hirshfeld_moment_μB": 0.41, "highest_filled_level": {"over_the_film's_valence_edge_eV": 0.1, "share_on_the_guest": 0.32}, "lowest_empty_level": {"over_the_film's_valence_edge_eV": 1.07, "share_on_the_guest": 0.42}, "atoms_within_3.6_Å_of_the_guest_xyz": "O -1.81 -0.90 -0.78; O 2.20 -0.04 0.05; O 0.46 -0.16 -2.15; O 0.31 -0.26 2.19; O -1.09 2.25 0.86; O 1.02 2.40 -1.15; O 0.82 -2.62 -1.30; Zr 2.33 -1.26 -1.71; Zr 2.32 0.09 2.15; Zr -1.63 -0.40 -2.72; Zr -0.25 -2.19 2.63; O -1.12 -3.14 1.00; O 2.35 2.24 1.52"}, "cell 3": {"from_its_crystal_eV": 1.74, "charge_correction_in_that_eV": 0.01, "film's_bonds_changed": {"broken": {"Zr–O": 11}, "made": {"Zr–O": 11}}, "neighbours_Å": "O 2.06, O 2.08, O 2.20, O 2.42, O 2.43", "guest's_Bader_charge_e": 0.97, "cell's_moment_μB": 1.0, "guest's_Hirshfeld_moment_μB": 0.42, "highest_filled_level": {"over_the_film's_valence_edge_eV": 0.3, "share_on_the_guest": 0.33}, "lowest_empty_level": {"over_the_film's_valence_edge_eV": 1.24, "share_on_the_guest": 0.42}, "atoms_within_3.6_Å_of_the_guest_xyz": "O 0.82 -0.15 1.88; O 1.49 -1.24 -0.75; O -0.44 -0.08 -2.15; O 0.18 2.34 -0.60; O -1.77 0.79 1.47; O -1.15 -2.12 1.30; Zr -1.59 1.74 -1.68; Zr 0.43 -2.14 -2.26; Zr -0.34 1.18 3.13; O 2.19 1.16 -2.42; Zr 0.45 -2.11 2.71; O -3.25 0.50 -1.23; O 2.97 1.75 0.78; Zr 2.20 2.63 -0.96; Zr -2.73 -0.89 2.16"}}}}, "doubts": ["Some of these results are doubtful; see the notes after them."], "notes_on_the_results": {"doubts": ["At charge 0 in cell 2, in r²SCAN, r²SCAN+rVV10, PBEsol, HSE06 and DD-PBE0, an electron lies in the film, away from the guest."]}, "run_times": ["the guest's starting places, by geometry alone, 3 runs: 5 s each on 4 vCPUs (AMD EPYC 9755).", "relaxations with a learned potential, and not DFT, 24 runs (109 atoms): 3 to 18 s each on one shared H100.", "relaxations at each charge, in r²SCAN at the searches' cutoff, in our DFT code, 3 runs (109 atoms): 59 to 102 s each on one H100.", "relaxations at each charge, in r²SCAN at the searches' cutoff, in our DFT code, 12 runs (109 atoms): 214 to 957 s each on 4 vCPUs (AMD EPYC 9755).", "single points in r²SCAN, then r²SCAN+rVV10, then PBEsol, with the search for lower states, in our DFT code, 15 runs (108 to 109 atoms): 92 to 526 s each on 8 vCPUs (AMD EPYC, AMD EPYC 9755).", "single points in HSE06, then DD-PBE0, with the search for lower states, in our DFT code, 3 runs (108 atoms): 14 to 18 s each on one H200.", "relaxations of the film with the guest taken out, in r²SCAN at the searches' cutoff, in our DFT code, 4 runs (108 atoms): 127 to 385 s each on 4 vCPUs (AMD EPYC 9755).", "single points in r²SCAN, with the search for lower states, in our DFT code, 2 runs (108 atoms): 111 to 157 s each on 8 vCPUs (AMD EPYC 9755).", "single points in HSE06, then DD-PBE0, with the search for lower states, in our DFT code, 12 runs (109 atoms): 16 to 43 s each on one H100.", "the free atom in r²SCAN, in our DFT code (1 atoms): 19 s on 8 vCPUs (AMD EPYC).", "the free atom in r²SCAN+rVV10, in our DFT code (1 atoms): 20 s on 8 vCPUs (AMD EPYC).", "the free atom in PBEsol, in our DFT code (1 atoms): 10 s on 8 vCPUs (AMD EPYC).", "the free atom in HSE06, in our DFT code (1 atoms): 25 s on 8 vCPUs (AMD EPYC).", "the free atom in DD-PBE0, in our DFT code (1 atoms): 32 s on 8 vCPUs (AMD EPYC 9755).", "the guest's own crystal, relaxed in r²SCAN, in our DFT code (1 atoms): 9 s on 8 vCPUs (AMD EPYC).", "the guest's own crystal, relaxed in r²SCAN+rVV10, in our DFT code (1 atoms): 10 s on 8 vCPUs (AMD EPYC).", "the guest's own crystal, relaxed in PBEsol, in our DFT code (1 atoms): 7 s on 8 vCPUs (AMD EPYC)."]}